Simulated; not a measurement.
{"formula": "C", "space_group": "Fd-3m", "property": "point defect", "of": {"defect": "interstitial F"}, "method": {"name": "DD-RSH-CAM supercell at one k-point, with the atoms relaxed from where r²SCAN left them after a search in PBEsol, and corrected for its size, with r²SCAN's changes of energy in a larger supercell of 280 atoms", "program": "VASP 6.6.1, with our DFT code for the band gap and the permittivities, and pydefect 0.10.1 for the correction", "known_error": "This sort of defect wasn't checked systematically, but donors' levels deeper than 0.1 eV were 0.4 eV from measured ones on average, and anion vacancies' 0.2 eV; those tests had no larger supercell and no relaxation in the hybrid. This method failed a later check on impurities of many sorts, though it would have passed without the cases in Ge. It missed 6 of 24 measured levels, and we allowed at most a fifth. With each missed one put at a band edge, it was off by 19% of the gap on average, and a guess of mid-gap by 28%. That leaves out 82 more, which it hadn't settled or hadn't been run for. Of the 17 in hosts other than Ge it missed 3, and was off by 14%, against that guess's 25%."}, "notes": ["Charges from +1 to −1 were calculated, in a supercell of 128 atoms whose images lie 10.1 Å apart. There, at one mean-value k-point, away from Γ, VASP relaxed seven defect structures with PBEsol, and then, with r²SCAN, the best at each charge that the defect held. A relaxation stops, often at its first step in the second functional, once it is predicted to gain under 4 meV more in the first or 8 meV in the second, and that gain is counted. One that runs out of steps may have up to 50 meV left. The size correction (after Kumagai and Oba) uses a static permittivity of 5.8.", "The remaining notes are on the crystal's structure and ground state.", "A real form can lie above another if it is made at high pressure or temperature. DFT can also misrank two forms, as r²SCAN puts rutile above anatase, and hcp Co above bcc.", "The gap in r²SCAN is typically 20 to 30% too narrow, by our tests."], "caution": "Some of these results are doubtful; see the notes after them.", "values": {"host_band_gap_eV": 5.57, "stable_charges": [1, 0], "transition_levels": [{"charges": "+1/0", "above_valence_band_eV": 3.8, "below_conduction_band_eV": 1.77}]}, "structure": {"origin_choice": 2, "cell": {"a": 3.56}, "sites": [["C", "8a", 0.125, 0.125, 0.125]], "relaxed_in": "r²SCAN", "starting_structure": "a measured one from the Crystallography Open Database"}, "ground_state": {"method": "r²SCAN", "program": "our DFT code", "energy_above_hull_meV_per_atom": 113, "magnetic_order": "none"}, "notes_on_the_results": {"notes": ["VASP then relaxed the perfect cell and three of the defect's structures in DD-RSH-CAM, on the same lattice. The perfect cell's atoms hardly moved. The valence-band top is the perfect cell's highest level, moved by r²SCAN's step from its k-point to the true top, and the gap of 5.6 eV is DD-RSH-CAM's by our DFT code. DD-RSH-CAM's share of exact exchange falls from 100% at short range to 17% at long range, which is the inverse of the crystal's electronic permittivity, and is half way between at 0.3 Å.", "With r²SCAN, VASP also relaxed the states that are stable or nearly so in a larger supercell, of 280 atoms whose images lie 12.8 Å apart, and corrected them likewise. That changed their energies by −0.10 eV at +1 and −0.52 eV at 0. DD-RSH-CAM wasn't run in that cell, and its energies at those charges are given the same changes. A still larger cell might move a level by up to as much again, either way.", "As the Fermi level rises through the gap, the defect's charge goes from +1 to 0. (+1/0) lies 3.80 eV above the valence-band top and 1.77 eV below the conduction-band bottom. No negative state was found to be stable in the gap.", "Counting from the valence-band top, the study from r²SCAN's energies, in HSE06's gap of 5.3 eV, has (+1/0) at 3.40 eV. That puts (+1/0) 1.91 eV below HSE06's conduction-band bottom.", "At a charge of 0, with one unpaired electron and 66% of the atoms' spin on two C, it has 2 C at 1.39 Å. At a charge of +1, it has 2 C at 1.32 Å.", "The defect's own relaxation in DD-RSH-CAM gained 0.02 eV at +1, 0.02 eV at 0 and 0.01 eV at −1.", "Each charge's spin was chosen at a k-point that splits degenerate levels, and in PBEsol unless another came close there, so a higher one may be the true one. Only its likeliest places were calculated, so a lower one may have been missed. At a charge of 0 the larger supercell changed the energy by far more than is usual, so the two cells may have relaxed to different structures, and the energies and levels there are less sure. Only the nearest neighbours are listed, so longer bonds may be left out.", "The functionals r²SCAN, HSE06 and DD-RSH-CAM agree that this defect can turn positive (a donor level), and that it is stable at a charge of +1 and 0. A level counts here however deep it is, and needn't dope the crystal. The one level that can be compared is (+1/0): r²SCAN, HSE06 and DD-RSH-CAM put it 64%, 68% and 68% of the way up their gaps, and differ by 4% of the gap. These results aren't independent: each hybrid starts from r²SCAN's structures and spins and tries no other charge, and r²SCAN takes HSE06's band edges.", "Across a series of dopants between the atoms in this crystal, r²SCAN, HSE06 and DD-RSH-CAM mostly agree on the trend of the levels that all three give as values. Among 16 dopants, 144 pairs of those levels have the same charges and lie at least 5% of the gap apart in some functional, and all three put 138 of these pairs in the same order. That leaves out any level that one of them doesn't settle, on which they may agree less. On whether a dopant can turn positive, negative, both or neither anywhere in the gap, they agree for 16 of the 16 whose stable charges all three give.", "The remaining notes are on the crystal's structure and ground state.", "Another structure of this formula, a measured one (COD 1200018) in space group R-3m, whose strongest bonds, judged by their lengths, form layers, lies 113 meV per atom below the crystal."]}, "run_times": {"this_property": ["Our DFT code, r²SCAN DFPT permittivity and Born charges with their ground state (2 atoms, 9×9×9 k-mesh, further k-points of its own for the field's response): 3 s on 4 vCPUs (Intel Xeon 6975P-C).", "Our DFT code, RPA@r²SCAN dielectric matrix at one q-point with its ground state (2 atoms, 3×3×3 k-mesh, 101 empty bands, 150 eV screening cutoff): 1 s on 4 vCPUs (AMD EPYC).", "Our DFT code, DD-RSH-CAM single point (2 atoms, 432 k-points): 1 s on 16 vCPUs (AMD EPYC).", "Our DFT code, DD-RSH-CAM's screened stand-in single point with band energies (2 atoms, 432 k-points, bands at 2 k-points): 2 s on 16 vCPUs (AMD EPYC).", "Our DFT code, r²SCAN single point (2 atoms, 9×9×9 k-mesh): 3 s on 4 vCPUs (AMD EPYC).", "Our DFT code, HSE06 single point with band energies (2 atoms, 432 k-points, bands at 2 k-points): 3 s on 16 vCPUs (Intel Xeon).", "Our DFT code, r²SCAN single point with band energies (2 atoms, 12×12×12 k-mesh, bands at 4 k-points): 2 s on 4 vCPUs (AMD EPYC).", "Our DFT code, r²SCAN DFPT Γ-point phonons, permittivity and Born charges with their ground state (2 atoms, 9×9×9 k-mesh, further k-points of its own for the field's response): 4 s on 4 vCPUs (AMD EPYC).", "pydefect, finite-size charge corrections, 10 runs: 2 to 4 s each on 4 vCPUs, summing to 25 s.", "Its runs, timed or not, include those on the perfect crystal, and the semilocal search for the defect's structures."]}}